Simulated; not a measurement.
{"formula": "Fe4AuAl5", "space_group": "P4/mmm", "property": "electric field gradients and quadrupole couplings", "method": {"name": "r²SCAN", "program": "dft", "known_error": "These runs use the DFT code's usual PAW data, as the ground state did."}, "notes": ["The gradients are for atoms at rest. Vzz is the tensor's principal value of largest size. A coupling is the size of eQVzz/h, for the isotope's tabulated quadrupole moment Q (Stone, IAEA, INDC(NDS)-0833, 2021). A site's number counts its element's sites in the structure's order.", "Spin–orbit coupling is left out, which can move the gradients at and beside Au. In our tests it moved some heavy elements' by next to nothing, and Bi's in Bi₂Se₃ by over half.", "The gradients are those of the magnetic state, whose order, uneven filling of the orbitals or slight distortion can give a site a gradient or an asymmetry that the structure's symmetry forbids. Where it makes a site's atoms differ, the largest is given. An NQR line leaves out the hyperfine field of that order, which would split it.", "The remaining notes are on the crystal's structure and ground state.", "r²SCAN puts the magnetic metals Cr, Fe and Co too low in energy beside many of their compounds, so one that has been made can seem unstable, most of all where that element is among its competing phases.", "r²SCAN can give a metal moments that are too large, or that the real one lacks, and can choose the wrong order."], "caution": "Some of these results are doubtful; see the notes after them.", "values": {"sites": {"Fe1": {"Vzz_1e21_V_per_m2": 1.73, "asymmetry": 0.0}, "Fe2": {"Vzz_1e21_V_per_m2": 0.18, "asymmetry": 0.0}, "Au": {"Vzz_1e21_V_per_m2": -8.8, "asymmetry": 0.0, "Vzz_axis": "along c (towards a neighbouring Fe)", "isotope": "197Au", "quadrupole_coupling_size_MHz": 116, "highest_NQR_line_MHz": 58.2}, "Al1": {"Vzz_1e21_V_per_m2": 0.78, "asymmetry": 0.0, "isotope": "27Al", "quadrupole_coupling_size_MHz": 2.78, "highest_NQR_line_MHz": 0.833}, "Al2": {"Vzz_1e21_V_per_m2": 0.65, "asymmetry": 0.0, "isotope": "27Al", "quadrupole_coupling_size_MHz": 2.32, "highest_NQR_line_MHz": 0.697}, "Al3": {"Vzz_1e21_V_per_m2": -0.17, "asymmetry": 0.0, "isotope": "27Al", "quadrupole_coupling_size_MHz": 0.586, "highest_NQR_line_MHz": 0.176}}}, "structure": {"cell": {"a": 3, "c": 14.44}, "sites": [["Fe", "2g", 0, 0, 0.2119], ["Fe", "2g", 0, 0, 0.4095], ["Au", "1a", 0, 0, 0], ["Al", "1d", 0.5, 0.5, 0.5], ["Al", "2h", 0.5, 0.5, 0.1211], ["Al", "2h", 0.5, 0.5, 0.3075]], "relaxed_in": "r²SCAN", "starting_structure": "a calculated one from the Alexandria database"}, "ground_state": {"method": "r²SCAN", "program": "dft", "energy_above_hull_meV_per_atom": 87, "magnetic_order": "antiferromagnetic"}, "notes_on_the_results": {"notes": ["At Au, a coarser mesh of k-points changes the gradient by 7%.", "By Löwdin's projections in the DFT code, Au's d orbitals hold 9.59 electrons, and dxy + dx²−y² − (dxz + dyz)/2 − dz² is +0.03, with z along the axis of Vzz. These counts move charge from anions to cations, so they compare only between sites with like neighbours, and to about 0.03 electron. A positive imbalance makes Vzz more positive, but uneven p orbitals, which aren't counted, often outweigh it.", "The gradient at Au is less sure than the known error says. Those of linear gold(I) were 11 to 38% too small, and those of square-planar gold(III) up to 1.9 mm/s off, most of all where the measured one is near zero.", "At Fe1, Fe2, Al1, Al2 and Al3, a coarser mesh of k-points may change the gradient by up to a quarter, or by 0.04 × 10²¹ V/m² where it is small."]}, "run_times": {"this_property": ["r²SCAN single point with electric field gradients (20 atoms, 726 k-points, spin-polarised): 72 s on 16 vCPUs (Intel Xeon).", "r²SCAN single point with electric field gradients on a coarser k-mesh as a check (20 atoms, 392 k-points, spin-polarised): 4.2 min on 4 vCPUs (Intel Xeon).", "r²SCAN single point (20 atoms, 392 k-points, spin-polarised): 37 s on 16 vCPUs (AMD EPYC).", "Together these used 46 vCPU-minutes."]}}